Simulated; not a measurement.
{"formula": "YB2C", "space_group": "Pbam", "property": "Seebeck coefficient against doping and temperature", "of": {"carriers": "holes"}, "method": {"name": "Boltzmann equation at a constant relaxation time, on r²SCAN's bands with spin–orbit coupling", "program": "The DFT code and BoltzTraP2 26.3.1", "known_error": "In our tests on six undoped semimetals at 300 K, it had the wrong sign in four, and missed the measured coefficients by 9 to 177 μV/K. In later tests with the DFT code on ScAs and WSi₂, whose bands overlap by over 1 eV, it had the right signs, and missed their small coefficients by up to 7 μV/K. Our only test on a doped crystal whose bands overlap by over 0.1 eV in r²SCAN was Cu₃SbSe₄, which is really a semiconductor, and there it missed measured coefficients by up to 340 μV/K."}, "notes": ["Each mass is that of one parabolic band with as many holes and the same conductivity or Seebeck coefficient. Those are of the holes alone, and count the undoped crystal's own among them.", "The values without an axis are for grains of all orientations side by side.", "While one sign of carrier conducts, the coefficient depends on how the relaxation time changes with energy, and not on its length. The second set of values has scattering in proportion to the density of states, which in doped crystals missed measurements by more, nearly always falling short, and sometimes had the wrong sign. Among undoped semimetals it had the measured sign in CoSi, NbP, NbAs, TaAs and ScAs, but on r²SCAN's bands not in Fe₂VAl.", "Doping only moves the Fermi level in the static crystal's bands, which is crude at 10²¹ per cm³. Phonon drag and polarons are left out, and whether the crystal can be so doped or so heated isn't calculated."], "caution": "Some of these results are doubtful; see the notes after them.", "values": {"seebeck_coefficient_microvolt_per_K": null}, "structure": {"cell": {"a": 6.728, "b": 6.84, "c": 3.74}, "sites": [["Y", "4g", 0.1877, 0.1931, 0], ["B", "4h", 0.0971, 0.9056, 0.5], ["B", "4h", 0.152, 0.4672, 0.5], ["C", "4h", 0.0418, 0.6773, 0.5]], "relaxed_in": "r²SCAN", "starting_structure": "a calculated one from the Materials Cloud three-dimensional crystals database, as copied in the data set Massive Atomic Diversity"}, "ground_state": {"method": "r²SCAN", "program": "dft", "energy_above_hull_meV_per_atom": 0, "magnetic_order": "none"}, "notes_on_the_results": {"notes": ["The interpolation misses further points by about 17 meV, which is more than our check allows. So the figures are only a guide, and aren't counted as this crystal's values.", "The undoped crystal's own electrons and holes change the coefficient by 10 μV/K or more up to 10²¹ per cm³ at 300 K, up to 10²¹ at 600 K and up to 10²¹ at 900 K, and the second set's often at heavier doping and lower temperature too. Those values, of which some even have their sign reversed, hang on the overlap, and on giving electrons and holes the same relaxation time. r²SCAN can close a real gap.", "The bands have an overlap of 1.37 eV, against an overlap of 1.34 eV without spin–orbit coupling. A narrow gap or an overlap can change much with the method, and these results with it.", "Within 0.3 eV of their top, the valence bands have maxima at a point near k = (0.45, 0.3, 0) (2 valleys), at a point near k = (0.5, 0.33, 0) (2 valleys, 0.02 eV lower) and at a point near k = (0.38, 0, 0) (2 valleys, 0.06 eV lower). Here k is in the reciprocal axes of the conventional cell. Valleys with a barrier of under 15 meV between them count as one.", "BoltzTraP2 interpolated the bands from 808 k-points that symmetry leaves distinct, and misses further points in and around the overlap by about 17 meV.", "If the real crystal has a gap, even HSE06 may leave it too narrow or closed, since the structure was relaxed without one, which can move the bonds that set it.", "The undoped values hang on the overlap, and the coefficient above all on the assumption that electrons and holes have the same relaxation time. At 600 and 900 K the two sets disagree even in its sign, so the bands alone don't settle it.", "The highest power factor is sought among the dopings of 10¹⁷ to 10²¹ per cm³ that give the coefficient the carriers' own sign, and leave the Fermi level within 0.5 eV of the overlap. At 300 K it is still rising at one of those limits. At 600 and 900 K there is no such doping. At 300 K its coefficient is under 100 μV/K in size, so the carriers' own conduction of heat would leave a poor thermoelectric."]}, "run_times": {"this_property": ["r²SCAN+SOC single point with band energies, 4 runs (16 atoms, 300 k-points): from 20 s (bands at 52 k-points) to 36 s (bands at 252 k-points) on 16 vCPUs (AMD EPYC), summing to 2.1 min.", "BoltzTraP2, band interpolation and Boltzmann transport (16 atoms, 11 bands, 808 irreducible k-points): 24 s on 4 vCPUs (Intel Xeon).", "BoltzTraP2, band interpolation and search for valleys (16 atoms, 11 bands, 808 irreducible k-points): 21 s on 4 vCPUs (Intel Xeon).", "Together these used 37 vCPU-minutes."]}}